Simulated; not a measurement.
{"formula": "TbRu2Si2", "space_group": "I4/mmm", "property": "electric field gradients and quadrupole couplings", "method": {"name": "r²SCAN", "program": "our DFT code", "known_error": "In our tests on 74 crystals, 83 quadrupole couplings of various elements lay typically 10% from the measured ones, and within 25% four times in five, though small ones can be far off."}, "notes": ["The gradients are for atoms at rest. Vzz is the tensor's principal value of largest size. A coupling is the size of eQVzz/h, for the isotope's tabulated quadrupole moment Q (Stone, IAEA, INDC(NDS)-0833, 2021).", "In our tests on five metals of lanthanides with 4f in the core, each relaxed in both codes, our DFT code's and VASP's gradients at atoms other than the lanthanide and Pt differed by up to a quarter, and small ones and their asymmetries by more.", "Any hyperfine field from the 4f moments of Tb is left out.", "The remaining notes are on the crystal's structure and ground state.", "Tb is calculated as trivalent, with its 4f electrons held in the core, so their moment and levels are left out. Its PAW file is pslibrary's, regenerated with an added f projector that was set by agreement with VASP."], "caution": "Some of these results are doubtful; see the notes after them.", "structure": {"cell": {"a": 4.167, "c": 9.544}, "sites": [["Tb", "2a", 0, 0, 0], ["Ru", "4d", 0, 0.5, 0.25], ["Si", "4e", 0, 0, 0.367]], "relaxed_in": "r²SCAN", "starting_structure": "a measured one from the Crystallography Open Database"}, "values": {"sites": {"Tb": {"Vzz_1e21_V_per_m2": null}, "Ru": {"Vzz_1e21_V_per_m2": 6.1, "asymmetry": 0.0, "Vzz_axis": "along c", "isotope": "101Ru", "quadrupole_coupling_size_MHz": 67.9, "highest_NQR_line_MHz": 20.4}, "Si": {"Vzz_1e21_V_per_m2": 2.3, "asymmetry": 0.0}}}, "ground_state": {"method": "r²SCAN", "program": "our DFT code", "energy_above_hull_meV_per_atom": 0, "magnetic_order_without_4f_moments": "none"}, "notes_on_the_results": {"notes": ["In 10²¹ V/m², Vzz comes out as −19.0 (asymmetry 0.00) at Tb. That isn't given as a value, since the 4f electrons are frozen as a round shell, which leaves out their own gradient.", "By Löwdin's projections, Ru's d orbitals hold 7.56 electrons, and dxy + dx²−y² − (dxz + dyz)/2 − dz² is −0.17, with z along the axis of Vzz. These counts move charge from anions to cations, so they compare only between sites with like neighbours, and to about 0.03 electron. A positive imbalance makes Vzz more positive, but uneven p orbitals, which aren't counted, often outweigh it.", "At Si, a coarser mesh of k-points may change the gradient by up to a quarter, or by 0.04 × 10²¹ V/m² where it is small."]}, "run_times": {"this_property": ["Our DFT code, r²SCAN single point with electric field gradients, 2 runs (5 atoms): 13 s (2,304 k-points) and 20 s (4,800 k-points) on 4 vCPUs (AMD EPYC).", "Our DFT code, r²SCAN single point (5 atoms, 1,152 k-points): 10 s on 4 vCPUs (AMD EPYC).", "Together these used 2.9 vCPU-minutes."]}}